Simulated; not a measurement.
{"formula": "Sr3CaCl4F4", "space_group": "P4mm", "property": "band gap", "method": {"name": "HSE06, without phonons or spin–orbit coupling, but for the values that name the coupling", "program": "dft"}, "values": {"band_gap_eV": 7.15, "gap_type": "direct", "valence_top_at": "Γ", "conduction_bottom_at": "Γ", "least_direct_gap_eV": 7.15, "band_gap_with_spin_orbit_eV": 7.11}, "structure": {"cell": {"a": 4.067, "c": 13.874}, "sites": [["Sr", "1a", 0, 0, 0], ["Sr", "1a", 0, 0, 0.4886], ["Sr", "1b", 0.5, 0.5, 0.6936], ["Ca", "1b", 0.5, 0.5, 0.1924], ["Cl", "1a", 0, 0, 0.2687], ["Cl", "1a", 0, 0, 0.7741], ["Cl", "1b", 0.5, 0.5, 0.4097], ["Cl", "1b", 0.5, 0.5, 0.9222], ["F", "2c", 0.5, 0, 0.1024], ["F", "2c", 0.5, 0, 0.592]], "relaxed_in": "r²SCAN", "starting_structure": "a calculated one from the Materials Project"}, "ground_state": {"method": "r²SCAN", "program": "dft", "energy_above_hull_meV_per_atom": 8, "band_gap_eV": 6.3, "magnetic_order": "none"}, "notes_on_the_results": {"notes": ["The gap with spin–orbit coupling is HSE06's, less the 0.04 eV that the coupling takes from the gap in r²SCAN on this structure."], "on_the_method": {"known_error": "In our tests on 19 halides to which it gave over 6 eV, HSE06 was 2 eV narrower than the measured gap on average."}}, "run_times": {"this_property": ["HSE06 single point with band energies (12 atoms, 36 k-points, bands at 3 k-points): 12 s on 16 vCPUs (Intel Xeon).", "r²SCAN+SOC single point with band energies (12 atoms, 36 k-points, with a search for the band edges over many further k-points): 55 s on 16 vCPUs (Intel Xeon).", "Together these used 18 vCPU-minutes.", "Of these, the runs added for a study of the band edges with spin–orbit coupling (methods run: r²SCAN+SOC) used 15 vCPU-minutes.", "A calculation may also rest on runs that weren't added for it."]}}